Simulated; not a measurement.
{"formula": "BaNpSe3", "space_group": "Pnma", "property": "electric field gradients and quadrupole couplings", "method": {"name": "r²SCAN+rVV10", "program": "dft", "known_error": "In our tests on 74 crystals, none a known magnet or with a U, 83 quadrupole couplings lay typically 10% from the measured ones, but small ones can be far off, and in four salts with nearly degenerate d orbitals Fe's Mössbauer splittings were mostly 1.6 to 3 times too large."}, "notes": ["The gradients are for atoms at rest. Vzz is the tensor's principal value of largest size. A coupling is the size of eQVzz/h, for the isotope's tabulated quadrupole moment Q (Stone, IAEA, INDC(NDS)-0833, 2021). A site's number counts its element's sites in the structure's order.", "Spin–orbit coupling is left out, which can move the gradients at and beside Np. In our tests it moved some heavy elements' by next to nothing, and Bi's in Bi₂Se₃ by over half.", "The remaining notes are on the crystal's structure and ground state.", "A partly filled 5f shell has several states in r²SCAN, and a calculation can end in one that is up to 0.1 eV per atom above the lowest, with another gap and another ranking of the magnetic orders.", "The ground state's moments on neptunium are the spins alone, without the orbital moments that spin–orbit coupling brings. The real moments on neptunium, and their order, may be quite different, or they may vanish.", "r²SCAN puts the filled 5f levels of neptunium too high and the empty ones too low, so the real gap may be much wider than r²SCAN's.", "r²SCAN+rVV10 can choose the wrong magnetic order, or give one to a crystal that really has none."], "caution": "Some of these results are doubtful; see the notes after them.", "structure": {"cell": {"a": 8.99, "b": 4.321, "c": 15.275}, "sites": [["Ba", "4c", 0.0762, 0.25, 0.1777], ["Np", "4c", 0.3299, 0.25, 0.9427], ["Se", "4c", 0.1993, 0.25, 0.782], ["Se", "4c", 0.3377, 0.25, 0.5098], ["Se", "4c", 0.477, 0.25, 0.1079]], "relaxed_in": "r²SCAN+rVV10", "starting_structure": "a calculated one from the Alexandria database"}, "values": {"sites": {"Ba": {"Vzz_1e21_V_per_m2": -1.73, "asymmetry": 0.47, "Vzz_axis": "at 57° to its shortest bond (to Se)", "isotope": "137Ba", "quadrupole_coupling_size_MHz": 9.9, "highest_NQR_line_MHz": 5.13}, "Np": {"Vzz_1e21_V_per_m2": null}, "Se1": {"Vzz_1e21_V_per_m2": 3.69, "asymmetry": 0.86}, "Se2": {"Vzz_1e21_V_per_m2": -2.35, "asymmetry": 0.02}, "Se3": {"Vzz_1e21_V_per_m2": 0.64, "asymmetry": 0.18}}}, "ground_state": {"method": "r²SCAN+rVV10", "program": "dft", "energy_above_hull_meV_per_atom": 0, "magnetic_order": "antiferromagnetic"}, "notes_on_the_results": {"notes": ["In 10²¹ V/m², Vzz comes out as +19.6 (asymmetry 0.06) at Np. That isn't given as a value, since the f shell may be partly filled, and this calculation can't be relied on for which of its orbitals are filled.", "The gradients are those of the magnetic state, whose order, uneven filling of the orbitals or slight distortion can give a site a gradient or an asymmetry that the structure's symmetry forbids. Where it makes a site's atoms differ, the largest is given. Vzz runs from +0.61 to +0.64 at Se3. An NQR line leaves out the hyperfine field of that order, which would split it.", "Where the asymmetry is near 1, Vzz's sign and axis say little."]}, "run_times": {"this_property": ["r²SCAN+rVV10 single point with electric field gradients, 2 runs (40 atoms, 40 k-points, spin-polarised): 21 to 28 min each on 16 vCPUs (Intel Xeon).", "r²SCAN+rVV10 single point with electric field gradients (40 atoms, 40 k-points, spin-polarised): 15 min on 32 vCPUs (Intel Xeon).", "Together these used 21 vCPU-hours."]}}